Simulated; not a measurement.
{"formula": "Cu2Ga2SeS3", "space_group": "C2", "property": "spontaneous polarisation and its reversal", "method": {"name": "r²SCAN, with a search for a non-polar structure from which the Berry phase could be followed, at 0 K", "program": "The DFT code, with our own scripts for that search", "known_error": "The error of these figures isn't known, since our tests against measurement counted no such run."}, "notes": ["Of six far references that were found, DFT was given only the one that a learned potential, PET-OMat, chose after relaxing each itself. No value here is the potential's.", "The search can miss a real ferroelectric, as in our tests it did NaNO₂, which reverses by turning its groups.", "The remaining notes are on the crystal's structure and ground state.", "r²SCAN puts Cu's and Ag's filled d levels too high, so such a compound's gap is typically 0.6 to 1.1 eV too narrow, and can close."], "caution": "Some of these results are doubtful; see the notes after them.", "structure": {"cell": {"a": 11.926, "b": 5.38, "c": 5.397, "beta": 116.67}, "sites": [["Cu", "4c", 0.1324, 0, 0.8679], ["Ga", "4c", 0.1267, 0.4804, 0.3825], ["Se", "2a", 0, 0.7444, 0], ["S", "2b", 0, 0.2353, 0.5], ["S", "4c", 0.2498, 0.2355, 0.2522]], "relaxed_in": "r²SCAN", "starting_structure": "a calculated one from the Open Quantum Materials Database"}, "values": {"spontaneous_polarisation_μC_per_cm2": null, "switching_barrier_upper_bound_meV_per_atom": null, "polar_well_depth_upper_bound_meV_per_atom": null, "ideal_switching_field_upper_bound_MV_per_cm": null}, "ground_state": {"method": "r²SCAN", "program": "dft", "energy_above_hull_meV_per_atom": 5, "magnetic_order": "none"}, "notes_on_the_results": {"notes": ["This run failed a check, so its figures are only in these notes, as calculated, and aren't given as values. The non-polar structure that was found is so distant that, without a firm path to it, it says little of the polar well.", "No polarisation or barrier is given. The reference is a non-polar structure halfway to the reversed crystal, but it has no gap, or one under 0.15 eV, in r²SCAN (whose gaps are usually too narrow). Each atom is taken straight to a nearby place of its kind in the reversed copy, so routes on which a group turns far, and most on which layers slide, aren't tried.", "Relaxed with its symmetry held, the reference has space group Fmmm, and came out 746 meV per atom above the crystal.", "With its own axes and origin, it has a = 6.932 Å, b = 8.354 Å and c = 14.933 Å, with Cu at 8i (0, 0, 0.1489), Ga at 8i (0, 0, 0.353), Se at 4a (0, 0, 0), S at 4b (0, 0, 0.5) and S at 8d (0.25, 0, 0.25).", "The reference lies so high that it says little of how firmly the crystal is polar, and no depth is given for the polar well.", "The search found only far references, which take a large shear, or a shift of over 1.2 Å for some atom or 0.56 Å as a root mean square. A real crystal may well not switch by so long a route."]}, "run_times": {"this_property": ["The learned potential PET-OMat, screening of polarisation-switching paths (8 atoms, 6 paths): 24 s on 4 vCPUs (AMD EPYC).", "r²SCAN relaxation (8 atoms, 75 k-points, 10 steps): 28 s on 4 vCPUs (AMD EPYC).", "r²SCAN relaxation, 2 runs (8 atoms, 7 steps): 17 s (189 k-points) and 23 s (432 k-points) on 16 vCPUs (AMD EPYC).", "Together these used 14 vCPU-minutes."]}}